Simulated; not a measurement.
{"series": "surface segregation, as the cover changes (dopant: Te; crystal: Si; face: (001)-2×1; strain: strained by −1.5% in its plane)", "what_changes": "the cover", "about": "These values are gathered from the members' own records, and the series may have further members that aren't given here. A pair of members is compared in the methods that have both. The methods disagree on it if two put it in opposite orders, each by more than any stated margin, and it's otherwise too close to tell if one is within that margin. Signs are counted likewise. A percentage is null where the mean size is within the margin. Agreement between methods doesn't show that they're right.", "quantities": [{"quantity": "the segregation energy from a deep layer to the lowest site in the outermost layer of the atoms that it replaces, with any cover left in place, in eV", "methods_and_checks": ["Plane-wave PAW DFT on slabs in the DFT code, with no zero-point terms. The structures were relaxed with r²SCAN+rVV10, and any other method is a single point on those. This sort of step missed our check against measurements. Against 6 measured segregation enthalpies on Si(001) and Ge(001), r²SCAN+rVV10 was off by 0.29 eV on average (53% of their mean size), and too low in 4. On the same structures the error was 0.30 eV (53%) in HSE06-D3(BJ), 0.26 eV (47%) in rev-vdW-DF2, 0.28 eV (51%) in RPBE. Of 9 differences over 0.3 eV between those cases, r²SCAN+rVV10 had the right sign in 8, and was off by 0.39 eV (72%) on average. The references are all one laboratory's, from growth that may not have reached equilibrium, and no compound was checked. RPBE has no dispersion term, so can put a state that dispersion binds, as it does a large adsorbed molecule, far too high. The methods' agreement is therefore also counted without it. "], "members": [{"member": "H", "note": "Its own record lists a doubt. The program warned of one of its states in HSE06-D3(BJ).", "r²SCAN+rVV10": -0.87, "HSE06-D3(BJ)": -0.97, "rev-vdW-DF2": -0.78, "RPBE": -0.78}, {"member": "none", "note": "Its own record lists a doubt. The program warned of one of its states in HSE06-D3(BJ).", "r²SCAN+rVV10": -3.55, "HSE06-D3(BJ)": -3.68, "rev-vdW-DF2": -3.31, "RPBE": -3.36}], "agreement": {"margin": 0.03, "all methods but RPBE": {"on_each_member's_sign": {"agree": 2, "disagree": 0}, "on_each_pair's_order": {"agree": 1, "disagree": 0}}, "all methods": {"on_each_member's_sign": {"agree": 2, "disagree": 0}, "on_each_pair's_order": {"agree": 1, "disagree": 0}}, "HSE06-D3(BJ) against r²SCAN+rVV10": {"on_each_member's_sign": {"agree": 2, "disagree": 0}, "on_each_pair's_order": {"agree": 1, "disagree": 0}, "mean_difference": -0.115, "mean_absolute_difference_as_percent_of_the_mean_size": 5.2, "mean_absolute_difference_in_changes_between_members_as_percent_of_their_mean_size": 1.1}, "rev-vdW-DF2 against r²SCAN+rVV10": {"on_each_member's_sign": {"agree": 2, "disagree": 0}, "on_each_pair's_order": {"agree": 1, "disagree": 0}, "mean_difference": 0.165, "mean_absolute_difference_as_percent_of_the_mean_size": 7.5, "mean_absolute_difference_in_changes_between_members_as_percent_of_their_mean_size": 5.6}, "RPBE against r²SCAN+rVV10": {"on_each_member's_sign": {"agree": 2, "disagree": 0}, "on_each_pair's_order": {"agree": 1, "disagree": 0}, "mean_difference": 0.14, "mean_absolute_difference_as_percent_of_the_mean_size": 6.3, "mean_absolute_difference_in_changes_between_members_as_percent_of_their_mean_size": 3.7}}}, {"quantity": "the segregation energy from a deep layer to the lowest site in the second outermost layer of the atoms that it replaces, with any cover left in place, in eV", "methods_and_checks": ["Plane-wave PAW DFT on slabs in the DFT code, with no zero-point terms. The structures were relaxed with r²SCAN+rVV10, and any other method is a single point on those. This sort of step missed our check against measurements. Against 6 measured segregation enthalpies on Si(001) and Ge(001), r²SCAN+rVV10 was off by 0.29 eV on average (53% of their mean size), and too low in 4. On the same structures the error was 0.30 eV (53%) in HSE06-D3(BJ), 0.26 eV (47%) in rev-vdW-DF2, 0.28 eV (51%) in RPBE. Of 9 differences over 0.3 eV between those cases, r²SCAN+rVV10 had the right sign in 8, and was off by 0.39 eV (72%) on average. The references are all one laboratory's, from growth that may not have reached equilibrium, and no compound was checked. RPBE has no dispersion term, so can put a state that dispersion binds, as it does a large adsorbed molecule, far too high. The methods' agreement is therefore also counted without it. "], "members": [{"member": "H", "note": "Its own record lists a doubt. The program warned of one of its states in HSE06-D3(BJ).", "r²SCAN+rVV10": -0.34, "HSE06-D3(BJ)": -0.35, "rev-vdW-DF2": -0.31, "RPBE": -0.3}, {"member": "none", "note": "Its own record lists a doubt. The program warned of one of its states in HSE06-D3(BJ).", "r²SCAN+rVV10": -1.48, "HSE06-D3(BJ)": -1.65, "rev-vdW-DF2": -1.22, "RPBE": -1.27}], "agreement": {"margin": 0.03, "all methods but RPBE": {"on_each_member's_sign": {"agree": 2, "disagree": 0}, "on_each_pair's_order": {"agree": 1, "disagree": 0}}, "all methods": {"on_each_member's_sign": {"agree": 2, "disagree": 0}, "on_each_pair's_order": {"agree": 1, "disagree": 0}}, "HSE06-D3(BJ) against r²SCAN+rVV10": {"on_each_member's_sign": {"agree": 2, "disagree": 0}, "on_each_pair's_order": {"agree": 1, "disagree": 0}, "mean_difference": -0.09, "mean_absolute_difference_as_percent_of_the_mean_size": 9.9, "mean_absolute_difference_in_changes_between_members_as_percent_of_their_mean_size": 14.0}, "rev-vdW-DF2 against r²SCAN+rVV10": {"on_each_member's_sign": {"agree": 2, "disagree": 0}, "on_each_pair's_order": {"agree": 1, "disagree": 0}, "mean_difference": 0.145, "mean_absolute_difference_as_percent_of_the_mean_size": 15.9, "mean_absolute_difference_in_changes_between_members_as_percent_of_their_mean_size": 20.2}, "RPBE against r²SCAN+rVV10": {"on_each_member's_sign": {"agree": 2, "disagree": 0}, "on_each_pair's_order": {"agree": 1, "disagree": 0}, "mean_difference": 0.125, "mean_absolute_difference_as_percent_of_the_mean_size": 13.7, "mean_absolute_difference_in_changes_between_members_as_percent_of_their_mean_size": 14.9}}}]}